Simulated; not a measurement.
{"title": "H* + H* → H₂(g), at the two atoms of one dimer (Si–H and Sn–H) on Si(001)-2×1", "sort": "recombinative desorption", "process": "epitaxy on Si from the vapour, or its doping, pretreatment or contamination", "equation": "H* + H* → H₂(g)", "surface": "Si(001)-2×1: rows of dimers, eight to a cell. It is clean but for the reacting site. The site is the two atoms of one dimer (Si and Sn), which each bear H. In the equation, * marks a group on the surface.", "series": [{"series": "recombinative desorption, as the site's atoms change (reaction: H* + H* → H₂(g); crystal: Si; face: (001)-2×1; cover of the other sites: none; site: the two atoms of one dimer)", "what_changes": "the site's atoms", "here": "at the two atoms of one dimer (Si–H and Sn–H)"}, {"series": "recombinative desorption, as the reaction changes (crystal: Si; face: (001)-2×1; cover of the other sites: none; site: the two atoms of one dimer; site's atoms: Si and Sn)", "what_changes": "the reaction", "here": "H* + H* → H₂(g), at the two atoms of one dimer (Si–H and Sn–H)"}, {"series": "recombinative desorption, as the cover of the other sites changes (reaction: H* + H* → H₂(g); crystal: Si; face: (001)-2×1; at the two atoms of one dimer (Si–H and Sn–H))", "what_changes": "the cover of the other sites", "here": "none"}, {"series": "recombinative desorption, as the site changes (reaction: H* + H* → H₂(g); crystal: Si; face: (001)-2×1; cover of the other sites: none; site's atoms: Si and Sn)", "what_changes": "the site", "here": "at the two atoms of one dimer (Si–H and Sn–H)"}], "method": {"slab": "The slab has 7 atomic layers, and was built at the bulk's r²SCAN+rVV10 lattice constants. Its lowest two layers are held, as is the underside's ending of H. The top's reconstruction and cover were chosen, and weren't tested against others. For this record DFT relaxed all but the 64 held atoms of the slab's 146 (SnSi₁₁₁H₃₄), in a periodic cell of 15.37 by 15.37 Å at 90° (2.36 nm²) that is 25 Å high.", "dft": "Plane-wave PAW DFT in our DFT code, with a cutoff of 510 eV (around which the plane waves fade out), the single k-point (0.25, 0.25), Gaussian smearing of 0.02 eV and a dipole correction. Each gas is one molecule in a box, at the same cutoff. Structures were converged on r²SCAN+rVV10's own forces, to 0.03 eV/Å unless a doubt says otherwise, by our optimiser, in which a learned potential only chooses the next point. Each energy is then a single point with a search for lower electronic states, magnetic ones included. The values in HSE06-D3(BJ), rev-vdW-DF2 and RPBE are such single points on r²SCAN+rVV10's structures, and not those methods' own minima or saddles. RPBE has no dispersion term, so can put a state that dispersion binds, as it does a large adsorbed molecule, far too high.", "search": "Paths were searched with the potential PET-MAD (PET-MAD-S 1.6, learned from r²SCAN without spin), with D3(BJ) added. From 3 choices of reacting atoms it relaxed 95 poses with the bonds half made, tried to climb from 3 of them to saddles, and drove the bonds from 10 other starts, and found 5 paths, repeats included. One of the lowest paths was then tried in DFT. Each saddle has a negative curvature in DFT, and was followed down on both sides. A lower path, or another reaction altogether, may exist.", "zero_point_terms": "They are harmonic, from the vibrations of 8 atoms at and around the reacting bonds, with all the others held. Each is for r²SCAN+rVV10's own states, and needn't suit a method whose value is between others.", "warnings": "The optimiser's points go through the program's interface for dynamics, which can warn of a trajectory's energy whenever the search jumps to an unrelated structure. A real change of electronic state at a given structure shows against its single point, and is then listed as a doubt."}, "known_errors": ["This sort of step missed our check against measurements. Against 6 measured barriers to the desorption of H₂ from Si, Ge and diamond, and of HCl and HBr from Ge, with zero-point terms added and the lowest of our mechanisms for each, r²SCAN+rVV10 was off by 0.33 eV on average (15% of their mean size), and too high in 4. On the same structures the error was 0.34 eV (15%) in HSE06-D3(BJ), 0.43 eV (19%) in rev-vdW-DF2, 0.49 eV (21%) in RPBE. Of 8 differences over 0.3 eV between those cases, r²SCAN+rVV10 had the right sign in 8, and was off by 0.63 eV (39%) on average. Most of the references rest on desorption peaks with an assumed prefactor, and are uncertain by about 15%. The largest misses, on diamond, are each for one mechanism. ", "In 94 random steps of this kind, a second search with two to four times the tries found a path more than 0.1 eV lower, or one with no barrier, in 6, where barriers averaged 1.0 eV. Six slower ones hadn't ended, and neither search can find a mechanism that wasn't among its routes.", "On our structures, mostly of non-metals, VASP's single points repeated 133 of r²SCAN+rVV10's barriers to 0.008 eV on average (1% of their mean size), and 159 reaction energies to 0.012 eV (1%). A finer k-mesh moved such values by under 0.01 eV on average (under 1%), and by 0.17 eV at most.", "Energies are electronic ones, extrapolated to no smearing, with no zero-point, thermal or entropy terms and no spin–orbit coupling. They hold for this slab and coverage, and the slab's size wasn't varied for this case."], "doubts": ["Some of these results are doubtful; see the notes after them."], "reacting_bonds": {"site_and_mechanism": "the two groups join and leave", "bonds_to_form": ["H145–H146"], "bonds_to_break": ["Si11–H145", "Sn12–H146"], "pairs_that_the_search_drew_together": ["Si11–H146"]}, "outcome": "One saddle was found on the path.", "values": [{"quantity": "barrier", "definition": "The energy of the saddle less that of the surface before the step. The path itself starts 0.28 eV above the latter, and no barrier between those two was calculated.", "eV": {"r²SCAN+rVV10": 1.59, "HSE06-D3(BJ)": 1.59, "rev-vdW-DF2": 1.38, "RPBE": 1.39}, "agreement": "The slab's 3 methods with dispersion span 0.21 eV, or 13% of r²SCAN+rVV10's value.", "zero_point_term_to_add_eV": {"r²SCAN+rVV10": -0.07}}, {"quantity": "reverse barrier", "definition": "The energy of the saddle less that of the path's end.", "eV": {"r²SCAN+rVV10": 0.38, "HSE06-D3(BJ)": 0.46, "rev-vdW-DF2": 0.49, "RPBE": 0.55}, "agreement": "The slab's 3 methods with dispersion span 0.11 eV, or 29% of r²SCAN+rVV10's value.", "zero_point_term_to_add_eV": {"r²SCAN+rVV10": 0.01}}, {"quantity": "reaction energy", "definition": "The energy of the products apart less that of the surface before the step. It's negative where the step releases energy. The surface after is the lowest of 3 relaxed forms.", "eV": {"r²SCAN+rVV10": 1.28, "HSE06-D3(BJ)": 1.25, "rev-vdW-DF2": 0.96, "RPBE": 0.82}, "agreement": "The slab's 3 methods with dispersion agree on the sign, and span 0.32 eV, or 25% of r²SCAN+rVV10's value. RPBE, without dispersion, has the same sign as r²SCAN+rVV10.", "zero_point_term_to_add_eV": {"r²SCAN+rVV10": -0.13}}, {"quantity": "reaction energy before anything leaves", "definition": "The energy of the path's end less that of the surface before the step.", "eV": {"r²SCAN+rVV10": 1.21, "HSE06-D3(BJ)": 1.13, "rev-vdW-DF2": 0.88, "RPBE": 0.84}, "agreement": "The slab's 3 methods with dispersion agree on the sign, and span 0.33 eV, or 27% of r²SCAN+rVV10's value. RPBE, without dispersion, has the same sign as r²SCAN+rVV10.", "zero_point_term_to_add_eV": {"r²SCAN+rVV10": -0.08}}, {"quantity": "desorption energy of what leaves", "definition": "The energy of the products apart less that of the path's end. It includes the surface's relaxation afterwards, and no barrier to it was searched for.", "eV": {"r²SCAN+rVV10": 0.07, "HSE06-D3(BJ)": 0.12, "rev-vdW-DF2": 0.08, "RPBE": -0.02}, "agreement": "The slab's 3 methods with dispersion agree on the sign, and span 0.05 eV.", "zero_point_term_to_add_eV": {"r²SCAN+rVV10": -0.05}}], "rate_constants": {"about": "log₁₀ of rates in s⁻¹ over one saddle at one site, by harmonic transition-state theory. Each takes its method's energies, and r²SCAN+rVV10's quantum vibrations of the atoms that the zero-point terms cover, with those under 50 cm⁻¹ raised to that. The spread is that of the methods with dispersion. It isn't the whole error, since tunnelling, other paths, anharmonic motion and the other atoms' entropy are left out. None is given where a barrier is too low for the theory, or from a molecule that the method binds by under 3kT. They haven't been checked against measurements, and aren't rates of growth or etching.", "tables": [{"of": "From the surface before the step over the saddle.", "rates": [{"celsius": 400, "log10_per_second": {"r²SCAN+rVV10": 1.9, "HSE06-D3(BJ)": 1.9, "rev-vdW-DF2": 3.5, "RPBE": 3.3}, "spread_in_decades": 1.6}, {"celsius": 600, "log10_per_second": {"r²SCAN+rVV10": 4.6, "HSE06-D3(BJ)": 4.5, "rev-vdW-DF2": 5.8, "RPBE": 5.7}, "spread_in_decades": 1.3}, {"celsius": 800, "log10_per_second": {"r²SCAN+rVV10": 6.2, "HSE06-D3(BJ)": 6.2, "rev-vdW-DF2": 7.2, "RPBE": 7.1}, "spread_in_decades": 1.0}, {"celsius": 1000, "log10_per_second": {"r²SCAN+rVV10": 7.4, "HSE06-D3(BJ)": 7.4, "rev-vdW-DF2": 8.2, "RPBE": 8.2}, "spread_in_decades": 0.8}]}]}, "notes": ["HSE06-D3(BJ)'s values are less sure, since the program warned of the surface before the step, the saddle, the path's end and the surface after the step (dispersion reference change)."], "states": {"about": "All of these are r²SCAN+rVV10's, unless a key names another method. An atom's number is its place in the cell, and a bonded neighbour is any atom within about 1.3 times the sum of the covalent radii, which at a saddle can be a mere contact. Energies count from the surface before the step, with any arriving gas far away. An imaginary wavenumber is from DFT's curvature along a direction that the optimiser's model gave, so its size is a lower limit. Stiff vibrations are the harmonic ones above 1300 cm⁻¹, of the atoms around the reacting bonds alone. Bader's charges are left out where their basins were doubtful, and on a slab with covalent bonds between like atoms, where their signs can mislead. Löwdin's are on another scale, and are too positive by the electrons that their orbitals miss, as their mean shows. A slab's gap and edges are those of the whole thin slab at its k-points, surface states and underside included, so they aren't the material's own. Those points omit Γ, so they can overstate even the slab's gap, and serve only to compare states. Where a molecule has no bound empty level, its LUMO is a state of its box. The dipole is the whole cell's, and is positive where its positive end is on top.", "in_order": [{"state": "the surface before the step", "is": "a minimum", "energy_eV": 0.0, "lengths_Å": {"H145–H146": 3.99, "Si11–H145": 1.49, "Sn12–H146": 1.71, "Si11–H146": 3.78}, "stiff_vibrations_per_cm": [1877, 2167], "bonded_neighbours_Å": {"Si11": "H145 1.49, Si27 2.36, Si23 2.36, Sn12 2.62", "Sn12": "H146 1.71, Si28 2.58, Si24 2.58, Si11 2.62", "H145": "Si11 1.49", "H146": "Sn12 1.71"}, "loewdin_charges_e": {"Si11": 0.12, "Sn12": 0.32, "H145": -0.03, "H146": -0.06, "mean of all atoms": 0.04}, "gap_eV": {"r²SCAN+rVV10": 0.65, "HSE06-D3(BJ)": 1.03}, "band_edges_from_the_vacuum_eV": {"r²SCAN+rVV10": {"highest_filled": -5.31, "lowest_empty": -4.66}, "HSE06-D3(BJ)": {"highest_filled": -5.48, "lowest_empty": -4.45}}, "dipole_e_Å": -0.25}, {"state": "the path's start", "is": "a minimum", "energy_eV": 0.28, "lengths_Å": {"H145–H146": 2.34, "Si11–H145": 1.49, "Sn12–H146": 2.04, "Si11–H146": 1.57}, "other_bonds_since_the_reactants": "Si11–Sn12 parted"}, {"state": "the saddle", "is": "a saddle", "energy_eV": 1.59, "lengths_Å": {"H145–H146": 1.07, "Si11–H145": 1.62, "Sn12–H146": 2.4, "Si11–H146": 1.62}, "angles_deg": {"Si11–H145–H146": 71, "Sn12–H146–H145": 159}, "imaginary_wavenumber_per_cm": 948, "stiff_vibrations_per_cm": [1702, 1784], "bonded_neighbours_Å": {"Si11": "H146 1.62, H145 1.62, Si23 2.34, Si27 2.34, Sn12 2.85", "Sn12": "Si28 2.69, Si24 2.69, Si11 2.85", "H145": "Si11 1.62", "H146": "Si11 1.62"}, "loewdin_charges_e": {"Si11": 0.14, "Sn12": 0.05, "H145": 0.07, "H146": 0.14, "mean of all atoms": 0.04}, "gap_eV": {"r²SCAN+rVV10": 0.65, "HSE06-D3(BJ)": 1.03}, "dipole_e_Å": -0.17}, {"state": "the path's end", "is": "a minimum", "energy_eV": 1.21, "lengths_Å": {"H145–H146": 0.75, "Si11–H145": 2.9, "Sn12–H146": 3.88, "Si11–H146": 2.82}, "stiff_vibrations_per_cm": [4336], "bonded_neighbours_Å": {"Si11": "Si23 2.32, Si27 2.32, Sn12 2.68", "Sn12": "Si11 2.68, Si24 2.69, Si28 2.69", "H145": "H146 0.75", "H146": "H145 0.75"}, "loewdin_charges_e": {"Si11": 0.2, "Sn12": 0.03, "H145": 0.05, "H146": 0.04, "mean of all atoms": 0.04}, "gap_eV": {"r²SCAN+rVV10": 0.62, "HSE06-D3(BJ)": 1.0}, "dipole_e_Å": -0.23}, {"state": "the surface after the step", "is": "a minimum", "bonded_neighbours_Å": {"Si11": "Si23 2.32, Si27 2.32, Sn12 2.68", "Sn12": "Si24 2.68, Si11 2.68, Si28 2.68"}, "loewdin_charges_e": {"Si11": 0.2, "Sn12": 0.04, "mean of all atoms": 0.04}, "gap_eV": {"r²SCAN+rVV10": 0.61, "HSE06-D3(BJ)": 0.98}, "band_edges_from_the_vacuum_eV": {"r²SCAN+rVV10": {"highest_filled": -5.31, "lowest_empty": -4.7}, "HSE06-D3(BJ)": {"highest_filled": -5.47, "lowest_empty": -4.48}}, "dipole_e_Å": -0.27}, {"state": "the leaving gas", "is": "a molecule of H₂", "lengths_Å": {"H145–H146": 0.74}, "stiff_vibrations_per_cm": [4433], "bonded_neighbours_Å": {"H145": "H146 0.74", "H146": "H145 0.74"}, "loewdin_charges_e": {"H145": 0.04, "H146": 0.04, "mean of all atoms": 0.04}, "homo_lumo_gap_eV": {"r²SCAN+rVV10": 10.91, "HSE06-D3(BJ)": 11.49}}]}, "structures": {"about": "Positions in Å of the reacting groups and the atoms that hold them, with the vacuum along +z. The slab is periodic in its plane, so two bonded atoms may be printed a cell apart. The minima and saddles are r²SCAN+rVV10's.", "the path's start": "Si11 7.87 7.69 15.00; Sn12 11.35 7.69 15.67; Si23 7.77 5.68 13.78; Si24 11.45 5.80 13.78; Si27 7.77 9.69 13.78; Si28 11.44 9.58 13.78; H145 7.05 7.69 16.24; H146 9.31 7.69 15.63", "the saddle": "Si11 8.27 7.69 14.73; Sn12 10.97 7.69 15.65; Si23 7.80 5.61 13.77; Si24 11.41 5.80 13.79; Si27 7.80 9.77 13.77; Si28 11.41 9.58 13.78; H145 7.59 7.69 16.20; H146 8.66 7.69 16.30", "the path's end": "Si11 8.53 7.69 14.63; Sn12 10.99 7.69 15.69; Si23 7.76 5.67 13.79; Si24 11.45 5.82 13.81; Si27 7.76 9.70 13.79; Si28 11.45 9.56 13.81; H145 6.75 7.68 16.93; H146 7.44 7.70 17.23"}, "notes_on_the_results": {"doubts": ["As relaxed, the path's start differs from the surface as it was built and described: it has gained 1 Si–H bond and has lost 1 Si–Sn bond."]}, "run_times": ["relaxations with the learned potential PET-MAD and D3(BJ) (146 atoms): 94 s on 8 vCPUs (Intel Xeon).", "r²SCAN+rVV10 relaxation in our DFT code, with the learned potential PET-MAD choosing the steps, 6 runs (144 to 146 atoms): 67 to 157 s each on 16 vCPUs (AMD EPYC, Intel Xeon).", "r²SCAN+rVV10 single point in our DFT code, with a search for lower electronic states, 10 runs (144 to 146 atoms): 157 to 478 s each on 16 vCPUs (AMD EPYC, Intel Xeon).", "search for the step's paths with the learned potential PET-MAD and D3(BJ) (146 atoms): 854 s on 16 vCPUs (AMD EPYC).", "r²SCAN+rVV10 search for saddles and their ends in our DFT code, with the learned potential PET-MAD choosing the steps (146 atoms): 516 s on 16 vCPUs (AMD EPYC).", "r²SCAN+rVV10 relaxation of a molecule in our DFT code, with the learned potential PET-MAD choosing the steps (2 atoms): 17 s on 8 vCPUs (Intel Xeon).", "r²SCAN+rVV10 single point of a molecule in our DFT code, with a search for lower electronic states (2 atoms): 20 s on 8 vCPUs (Intel Xeon).", "rev-vdW-DF2 single point of a molecule in our DFT code, with a search for lower electronic states (2 atoms): 18 s on 8 vCPUs (Intel Xeon).", "RPBE single point of a molecule in our DFT code, with a search for lower electronic states (2 atoms): 8 s on 8 vCPUs (Intel Xeon).", "HSE06-D3(BJ) single point of a molecule in our DFT code, with a search for lower electronic states (2 atoms): 16 s on 8 vCPUs (Intel Xeon).", "rev-vdW-DF2 single point in our DFT code, with a search for lower electronic states (146 atoms): 90 s on 16 vCPUs (AMD EPYC).", "RPBE single point in our DFT code, with a search for lower electronic states (146 atoms): 82 s on 16 vCPUs (AMD EPYC).", "HSE06-D3(BJ) single point in our DFT code, with a search for lower electronic states (146 atoms): 24 s on one H200.", "rev-vdW-DF2 single points on 3 structures in our DFT code, with a search for lower electronic states (146 atoms): 232 s on 16 vCPUs (AMD EPYC).", "RPBE single points on 3 structures in our DFT code, with a search for lower electronic states (146 atoms): 170 s on 16 vCPUs (AMD EPYC).", "HSE06-D3(BJ) single points on 3 structures in our DFT code, with a search for lower electronic states (146 atoms): 70 s on one H200.", "r²SCAN+rVV10 force constants by finite differences in our DFT code, 4 runs (144 to 146 atoms): 475 to 721 s each on 16 vCPUs (AMD EPYC).", "r²SCAN+rVV10 force constants by finite differences in our DFT code (2 atoms): 35 s on 8 vCPUs (Intel Xeon)."]}